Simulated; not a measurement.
{"formula": "Ga3O3(PO4)", "space_group": "R3m", "property": "effective masses", "method": {"name": "r²SCAN without spin–orbit coupling or phonons, as the bare bands' conductivity masses, averaged over each edge's carriers at 300 K", "program": "The DFT code and BoltzTraP2 26.3.1"}, "notes": ["A carrier's mass is the harmonic mean over directions.", "The distance to the next band is the least at one k-point, among the states within 0.1 eV of the edge.", "Coordinates of k are in the reciprocal axes of the conventional cell.", "The remaining notes are on the crystal's structure and ground state.", "The gap in r²SCAN is typically 20 to 30% too narrow, by our tests."], "caution": "Some of these results are doubtful; see the notes after them.", "structure": {"cell": {"a": 7.904, "c": 6.739}, "sites": [["Ga", "9b", 0.1299, 0.8701, 0], ["P", "3a", 0, 0, 0.5895], ["O", "3a", 0, 0, 0.8238], ["O", "9b", 0.207, 0.793, 0.772], ["O", "9b", 0.2265, 0.7735, 0.1966]], "relaxed_in": "r²SCAN", "starting_structure": "a measured one from the Crystallography Open Database"}, "values": {"electron_mass_mₑ": 0.36, "electron_masses_by_direction_mₑ": {"in the ab plane": 0.37, "along c": 0.34}, "electron_density_of_states_mass_mₑ": 0.36, "effective_density_of_conduction_states_at_300_K_per_cm3": 5.4e+18, "conduction_bottom_at": "Γ", "distance_to_the_next_conduction_band_eV": 4.04, "hole_mass_mₑ": 3.5, "hole_masses_by_direction_mₑ": {"in the ab plane": 3.9, "along c": 2.8}, "hole_density_of_states_mass_mₑ": 8.9, "effective_density_of_valence_states_at_300_K_per_cm3": 6.7e+20, "valence_top_at": "zone-boundary point k = (0.5, 0, 0.5)", "distance_to_the_next_valence_band_eV": 0.0}, "ground_state": {"method": "r²SCAN", "program": "dft", "energy_above_hull_meV_per_atom": 0, "magnetic_order": "none"}, "notes_on_the_results": {"on_the_method": {"known_error": "We have no test on bands as narrow as its holes', whose masses depend strongly on the functional, and whose real carriers often hop as small polarons, while in our tests the electrons' masses of 12 semiconductors were 8% off HSE06's."}}, "run_times": {"this_property": ["r²SCAN single point with band energies, 3 runs (11 atoms, 100 k-points): from 4 s (bands at 12 k-points) to 13 s (bands at 141 k-points) on 4 vCPUs, summing to 29 s.", "r²SCAN single point with band energies, 3 runs (11 atoms, 100 k-points): from 13 s to 16 s (both of those: bands at 320 k-points) on 16 vCPUs, summing to 43 s.", "BoltzTraP2, band interpolation and Boltzmann transport (11 atoms, 5 bands, 459 irreducible k-points): 29 s on 4 vCPUs (Intel Xeon).", "Together these used 15 vCPU-minutes."]}}